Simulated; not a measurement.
{"material": "amorphous Al₇₉B₂₁ oxide", "nominal_atomic_percent": {"Al": 31.6, "B": 8.4, "O": 60.0}, "how_its_cells_were_made": "The learned potential PET-MAD-S 1.6 cooled 6 melts of about 100 atoms (starting temperature 3400 to 4000 K) at 93 to 110 K/ps, with its pressure corrected to DFT's, to 45% of their starting temperature, and then to 300 K in a few ps. VASP, in r²SCAN+rVV10 without spin, then relaxed each glass's atoms and volume at 0 K. Springs kept the hot anions from pairing. So fast a quench leaves more disorder than a real glass has, and the composition may really crystallise or unmix.", "cell": "Number 4 of 6. One cell's values scatter about the glass's.", "atoms_in_the_cell": {"Al": 31, "B": 9, "O": 60}, "structure": {"method": "A learned potential's quench, last relaxed in r²SCAN+rVV10 by our DFT code.", "cubic_cell_side_angstrom": 10.333, "positions_angstrom": {"Al": [[3.44, 0.72, 5.21], [1.17, 5.39, 5.99], [5.51, 0.41, 1.83], [1.92, 0.32, 2.8], [4.17, 7.16, 1.15], [7.29, 2.95, 2.23], [7.94, 2.33, 5.3], [8.46, 6.49, 9.23], [0.92, 0.24, 6.95], [0.28, 2.51, 4.96], [7.42, 0.8, 10.29], [5.7, 7.73, 8.74], [2.81, 3.25, 4.16], [9.27, 5.41, 4.61], [9.84, 1.09, 1.59], [9.05, 6.77, 1.76], [2.49, 4.74, 0.19], [4.35, 6.01, 6.3], [9.68, 8.35, 5.99], [1.91, 0.29, 10.27], [4.06, 2.89, 1.49], [7.0, 7.13, 6.05], [7.31, 8.68, 3.47], [9.74, 4.09, 0.61], [5.05, 3.28, 6.51], [3.23, 1.51, 8.19], [1.28, 6.01, 2.24], [5.72, 0.22, 6.98], [0.86, 2.81, 8.06], [6.49, 4.7, 4.22], [4.72, 8.83, 4.25]], "B": [[3.26, 7.03, 3.9], [4.75, 9.7, 9.62], [0.27, 8.38, 8.84], [5.96, 4.9, 1.5], [1.15, 8.5, 0.9], [9.71, 10.25, 4.3], [7.19, 2.04, 7.6], [9.59, 4.5, 8.16], [3.08, 4.59, 7.88]], "O": [[1.37, 4.01, 4.88], [1.25, 1.27, 1.26], [6.94, 3.14, 6.74], [8.71, 9.19, 4.42], [7.13, 7.45, 9.53], [4.51, 4.54, 7.64], [0.41, 7.52, 1.48], [2.68, 6.28, 1.09], [5.8, 3.52, 1.24], [9.21, 1.3, 4.53], [0.28, 4.46, 7.27], [4.48, 8.25, 10.06], [10.02, 7.23, 9.08], [0.24, 1.88, 6.66], [2.12, 9.29, 1.46], [6.28, 7.91, 4.67], [4.9, 1.72, 7.54], [5.33, 5.88, 0.92], [7.33, 1.91, 8.92], [4.02, 1.23, 2.02], [9.84, 5.76, 2.99], [9.96, 3.56, 9.22], [5.6, 6.94, 7.16], [9.04, 2.84, 1.67], [9.04, 0.33, 0.27], [7.36, 0.94, 6.69], [3.1, 9.87, 3.94], [8.46, 5.16, 8.11], [5.11, 4.78, 5.24], [8.23, 7.97, 6.84], [2.53, 5.3, 8.93], [3.48, 3.92, 2.75], [2.11, 6.36, 3.76], [6.88, 2.93, 3.99], [5.86, 9.61, 3.03], [1.0, 8.99, 9.9], [3.23, 3.17, 0.04], [0.32, 9.0, 7.62], [9.2, 3.67, 5.01], [2.71, 5.53, 6.66], [5.39, 9.45, 8.29], [2.56, 3.18, 7.74], [1.76, 1.74, 4.06], [6.93, 4.98, 2.52], [7.86, 7.87, 2.1], [10.27, 6.59, 5.57], [7.62, 5.74, 5.07], [1.38, 1.2, 8.79], [3.79, 7.36, 5.13], [0.98, 4.57, 1.16], [5.78, 10.28, 0.12], [3.99, 2.45, 5.23], [7.01, 1.32, 1.66], [3.56, 0.2, 9.51], [2.64, 0.48, 6.76], [4.08, 7.58, 2.89], [0.03, 0.01, 2.98], [4.96, 10.12, 5.52], [0.31, 9.81, 5.39], [8.8, 5.58, 0.46]]}}, "density": {"method": "The volume that VASP's r²SCAN+rVV10 gave after the learned potential's quench.", "known_error": "It was 4% from the measured density (root mean square) in 45 oxide glasses and dense films.", "g_per_cm3": 2.85}, "thermal_conductivity": {"method": "Calculated by the harmonic theory of Allen and Feldman, in r²SCAN+rVV10 without spin, by our plane-wave PAW DFT code. That relaxed the cell's atoms again at its volume, to 0.003 eV/Å, and found its force constants by perturbation theory, at 500 eV and Γ. They were interpolated to 4×4×4 wavevectors, with the long-ranged forces of the Born charges. A mode's diffusivity sums its couplings to the others by the heat flux, and we gave that sum's delta function a Gaussian's standard deviation of 1.6 meV, which is four spacings of the lower half of the modes. The modes have Bose–Einstein statistics, and the structure is frozen at every temperature. Anharmonicity, the long free paths of sound waves, any electrons' heat and a film's interfaces are left out.", "known_error": "It usually reads low, and it failed its check on films. For about 55 bulk oxide glasses at room temperature, it gave a median 0.8 of the measured value, and 0.65 to 1.1 for eight in ten. About a quarter of those were measured as diffusivities, which we multiplied by our own heat capacities. For 19 oxide and nitride films the median was 0.8 too, but that range was 0.5 to 1.6, and it predicted the changes between one laboratory's films no better than assuming none. In–Zn and In–Ga–Zn oxides read 0.45 to 0.75, and no oxide of Hf or Zr could be checked. Other temperatures are nearly unchecked, and the cold values can be much lower still, as Si₃N₄'s was at 100 K.", "at_300_k_w_per_m_k": 1.16, "along_x_y_and_z_at_300_k_w_per_m_k": [1.2, 1.1, 1.18], "by_temperature_w_per_m_k": {"100 K": 0.468, "150 K": 0.724, "200 K": 0.915, "250 K": 1.06, "300 K": 1.16, "400 K": 1.3, "500 K": 1.38, "600 K": 1.42}}, "dielectric_response": {"method": "Perturbation theory in r²SCAN+rVV10 by our DFT code, on a shifted 2×2×2 mesh, with the ions' part from the harmonic modes at Γ. One soft mode can dominate that part in a cell.", "known_error": "These weren't themselves checked against measurements. In 356 oxide cells both constants were a median 2% above those of a method in VASP, whose static constant erred by about 25% against measured oxides. That one was 1.6 to 1.8 times too high for five of nine films with much La or Zr, and only 0.4 to 0.6 of the four highest measured constants, those of Nb₂O₅, SrTa₂O₆, LaLuO₃ and a bismuth borate.", "electronic_dielectric_constant": 2.65, "static_dielectric_constant": 6.85, "mean_born_charges_e": {"Al": 2.72, "B": 2.23, "O": -1.74}}, "run_times": ["r²SCAN+rVV10 relaxation, perturbation theory with a field and Allen–Feldman sums in our DFT code (100 atoms): 304 s on 16 vCPUs (AMD EPYC)."]}